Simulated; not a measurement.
{"formula": "Sc4TiCo5", "space_group": "P4/mmm", "property": "electric field gradients and quadrupole couplings", "method": {"name": "r²SCAN", "program": "dft", "known_error": "In our tests on 74 crystals, none a known magnet or with a U, 83 quadrupole couplings lay typically 10% from the measured ones, but small ones can be far off, and in four salts with nearly degenerate d orbitals Fe's Mössbauer splittings were mostly 1.6 to 3 times too large."}, "notes": ["The gradients are for atoms at rest. Vzz is the tensor's principal value of largest size. A coupling is the size of eQVzz/h, for the isotope's tabulated quadrupole moment Q (Stone, IAEA, INDC(NDS)-0833, 2021). A site's number counts its element's sites in the structure's order.", "The gradients are those of the magnetic state, whose order, uneven filling of the orbitals or slight distortion can give a site a gradient or an asymmetry that the structure's symmetry forbids. Where it makes a site's atoms differ, the largest is given. An NQR line leaves out the hyperfine field of that order, which would split it.", "The remaining notes are on the crystal's structure and ground state.", "r²SCAN puts the magnetic metals Cr, Fe and Co too low in energy beside many of their compounds, so one that has been made can seem unstable, most of all where that element is among its competing phases.", "r²SCAN can give a metal moments that are too large, or that the real one lacks, and can choose the wrong order."], "caution": "Some of these results are doubtful; see the notes after them.", "values": {"sites": {"Sc1": {"Vzz_1e21_V_per_m2": -0.5, "asymmetry": 0.0, "Vzz_axis": "along c", "isotope": "45Sc", "quadrupole_coupling_size_MHz": 2.63, "highest_NQR_line_MHz": 0.564}, "Sc2": {"Vzz_1e21_V_per_m2": -0.52, "asymmetry": 0.0, "Vzz_axis": "along c", "isotope": "45Sc", "quadrupole_coupling_size_MHz": 2.77, "highest_NQR_line_MHz": 0.595}, "Ti": {"Vzz_1e21_V_per_m2": 1.25, "asymmetry": 0.0, "isotope": "49Ti", "quadrupole_coupling_size_MHz": 7.49, "highest_NQR_line_MHz": 1.6}, "Co1": {"Vzz_1e21_V_per_m2": 0.97, "asymmetry": 0.0, "isotope": "59Co", "quadrupole_coupling_size_MHz": 9.83, "highest_NQR_line_MHz": 2.11}, "Co2": {"Vzz_1e21_V_per_m2": -1.77, "asymmetry": 0.0, "isotope": "59Co", "quadrupole_coupling_size_MHz": 18.0, "highest_NQR_line_MHz": 3.85}, "Co3": {"Vzz_1e21_V_per_m2": 1.19, "asymmetry": 0.0, "isotope": "59Co", "quadrupole_coupling_size_MHz": 12.1, "highest_NQR_line_MHz": 2.6}}}, "structure": {"cell": {"a": 3.098, "c": 15.629}, "sites": [["Sc", "2g", 0, 0, 0.1973], ["Sc", "2g", 0, 0, 0.3989], ["Ti", "1a", 0, 0, 0], ["Co", "1d", 0.5, 0.5, 0.5], ["Co", "2h", 0.5, 0.5, 0.0885], ["Co", "2h", 0.5, 0.5, 0.2961]], "relaxed_in": "r²SCAN", "starting_structure": "a calculated one from the Open Quantum Materials Database"}, "ground_state": {"method": "r²SCAN", "program": "dft", "energy_above_hull_meV_per_atom": 6, "magnetic_order": "ferrimagnetic"}, "notes_on_the_results": {"notes": ["At Ti, Co1, Co2 and Co3, a coarser mesh of k-points may change the gradient by up to a quarter, or by 0.04 × 10²¹ V/m² where it is small."]}, "run_times": {"this_property": ["r²SCAN single point with electric field gradients, 2 runs (10 atoms, spin-polarised): 47 s (1,350 k-points) and 99 s (2,646 k-points) on 16 vCPUs (AMD EPYC)."]}}